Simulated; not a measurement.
{"material": "amorphous SiO₂/largely crystalline HfO₂ with an oxide layer of 50% Dy and 50% Lu", "family": "dipole layers between amorphous silica and largely crystalline hafnia", "design": {"dopant": "Lu", "codopant": "Dy", "share": 50}, "added_cations_1e14_per_cm2": {"Dy": 3.63, "Lu": 3.63}, "method": "Learned potentials made this structure. NEP89 quenched the two films, and PET-MAD relaxed them, and then, with every mass set to 25 u, melted the middle of the stack at 5000 K, held it at 3200 K for 4.5 ps, cooled it to 1400 K in 9 ps and then to 100 K, and relaxed it. r²SCAN in our DFT code at 500 eV (PAW, Γ point, dipole correction) then relaxed it for up to 12 steps, towards 0.12 eV/Å. Atoms tagged 0 stayed where the potentials put them, and those tagged 2 moved as one body. The undoped stacks' and crystalline oxides' values were calculated beforehand in our DFT code, with the same PAW files. A threshold shift is the vacuum step of a blank, which is the same stack with a layer of HfO₂, less this stack's. The learned potential is poor for open 4f shells, so it melted Y in place of Dy, and only the DFT relaxation tells the two apart. There Dy is trivalent, with its 4f electrons held in the core, so their levels are left out of the gap.", "check_against_measurements": "This method missed its check: for six elements, differences between mean shifts were 0.32 V off, where 0.25 was allowed and predicting no change gives 0.44. That supports a large change's direction, and not its size. The other quantities are unchecked. Measured with Dy alone, in other stacks: about −0.25 V from a 1 nm cap, of which an unknown share reached the interface (Van Elshocht et al., Journal of Vacuum Science and Technology B 27, 209, 2009). No measured shift was compared for Lu.", "limits": "There is no silicon channel, gate metal or fixed charge, and the layer was put at the interface by hand. The potentials have no explicit long-range electrostatics. PET-MAD's energies favour large dipoles more than r²SCAN's do, so it probably exaggerates differences between layers. The slab's free faces can set its gap. The melt's height is fixed by an assumed volume for each oxide, which the added thickness mostly repeats.", "note": "This is one small glass. Its step scatters from glass to glass by 0.6 to 1.2 V, depending on the layer, so only the mean of many is a prediction. A state's shares are as our DFT code divides it among the atoms, and another division would give other shares.", "caution": "Some of these results are doubtful; see the notes after them.", "zero_of_the_shifts": "The blank only adds HfO₂ to HfO₂, which should shift nothing, yet its vacuum step lies 0.26 ± 0.05 V from that of the stack with no layer, for an unknown cause. So the zero of these shifts is unsure by about that much, and those from the blank were mostly more negative than the measured ones.", "threshold_shift_of_all_cells_V": {"mean": -0.386, "standard_error": 0.072, "cells": 128, "mean_from_the_stack_with_no_layer": -0.121}, "r2SCAN": {"vacuum_step_hafnia_less_silica_eV": -2.094, "slab_gap_eV": 3.732, "highest_filled_state_shares": {"Si": 0.0, "O": 0.92, "Hf": 0.02, "Lu": 0.04, "Dy": 0.01}, "lowest_empty_state_shares": {"Si": 0.0, "O": 0.39, "Hf": 0.61, "Lu": 0.0, "Dy": 0.0}, "threshold_shift_V": 0.846, "largest_force_left_eV_per_angstrom": 0.058, "dopants": {"Dy": {"effective_coordination_number": 5.23, "oxygen_bond_angstrom": 2.245, "share_of_its_oxygens_on_Si": 0.38, "share_of_its_oxygens_on_Hf": 0.62}, "Lu": {"effective_coordination_number": 4.97, "oxygen_bond_angstrom": 2.205, "share_of_its_oxygens_on_Si": 0.45, "share_of_its_oxygens_on_Hf": 0.55}}, "Si_O_Si_bridges": 42, "oxygens_on_one_Si": 12, "O_O_bonds": 0}, "structure_from_the_learned_potentials": {"cell_angstrom": [10.5, 10.5, 29.0], "elements": "Si O O O O O O Si O Si O O Si O Si Si O O O O O O O Si O Si Si Si O Si O O Si O Si O O O Si Si O O O O O O Si Si O O O O O O Si Si O O O O O Si Si O O O O Si O Si O Si Hf O O Hf O O Hf Hf Hf O O Hf O O Hf O O O O O O Hf Hf O O Hf O O O O O O O O Hf O O Hf O O Hf Hf O O Hf O O O O O O Hf O Hf O O O Hf O O O Hf Hf Hf Hf O O O O O Hf Hf O Lu Lu Dy Dy Dy O O O O O O O O O Lu O Lu Dy O", "tags": "11101010101011101001100101010110001111101001011000011100110100110100000121111222111222112121221211121112111222122122121122212111121221212121222211111111111111111111", "positions_angstrom": [[6.732, 2.756, 10.734], [0.487, 8.541, 11.845], [9.458, 0.546, 10.359], [4.388, 4.452, 6.052], [3.158, 9.008, 11.536], [7.135, 4.186, 5.985], [1.331, 5.337, 12.144], [8.097, 5.47, 6.361], [7.464, 2.201, 12.082], [2.338, 1.19, 5.797], [6.57, 1.464, 9.757], [5.652, 2.505, 7.43], [5.596, 7.435, 9.68], [7.056, 6.659, 9.8], [8.888, 2.743, 12.824], [0.326, 8.301, 8.422], [8.667, 6.849, 13.38], [5.387, 7.601, 8.03], [7.51, 8.94, 6.963], [8.028, 9.311, 18.293], [4.284, 7.045, 13.482], [2.685, 3.723, 7.765], [7.8, 0.941, 7.554], [0.236, 1.466, 10.665], [9.202, 10.196, 5.408], [2.283, 4.119, 12.544], [0.176, 9.542, 5.739], [4.787, 6.071, 12.295], [9.549, 5.746, 5.66], [3.935, 2.193, 10.891], [8.646, 4.347, 13.015], [5.148, 8.707, 5.768], [6.307, 1.23, 8.202], [0.181, 9.492, 7.354], [1.651, 9.28, 10.95], [5.21, 3.208, 11.045], [9.53, 8.18, 9.357], [4.635, 6.553, 10.716], [7.337, 5.214, 9.072], [5.132, 10.328, 6.024], [10.208, 2.473, 11.892], [1.743, 5.409, 5.824], [5.978, 4.854, 8.266], [2.645, 2.878, 11.569], [0.517, 6.892, 7.632], [3.577, 1.938, 9.351], [6.414, 6.249, 16.164], [0.481, 6.482, 6.058], [0.49, 7.967, 5.272], [2.345, 2.781, 5.339], [3.814, 0.568, 5.479], [5.612, 8.922, 10.429], [1.587, 8.717, 9.419], [8.788, 1.972, 14.21], [2.765, 4.144, 6.194], [6.256, 7.944, 6.7], [7.592, 3.993, 10.125], [5.409, 9.639, 13.004], [8.501, 5.274, 7.936], [1.944, 3.599, 14.029], [6.557, 0.323, 5.362], [7.849, 10.387, 6.292], [4.646, 9.677, 11.597], [1.424, 0.397, 11.087], [1.267, 0.123, 5.167], [0.926, 2.36, 9.461], [5.297, 0.058, 7.65], [2.272, 2.344, 8.51], [1.971, 1.234, 7.38], [5.749, 4.013, 6.876], [7.004, 6.656, 6.081], [7.656, 5.547, 13.485], [10.069, 2.273, 23.398], [7.45, 0.587, 20.265], [10.181, 0.432, 19.215], [0.721, 5.611, 19.763], [10.004, 4.233, 16.752], [3.671, 4.022, 23.824], [2.228, 7.521, 22.302], [4.819, 5.77, 23.39], [0.095, 6.374, 16.748], [1.792, 7.498, 20.068], [3.08, 3.825, 16.356], [10.067, 5.772, 23.406], [6.069, 5.771, 21.806], [6.111, 0.52, 23.772], [0.752, 2.107, 19.72], [7.081, 4.118, 19.925], [8.919, 7.524, 23.833], [6.965, 5.63, 17.637], [8.922, 0.529, 23.832], [5.429, 0.315, 18.827], [8.92, 4.021, 23.828], [4.817, 9.268, 23.396], [8.758, 0.456, 17.569], [0.818, 9.266, 21.821], [1.251, 6.147, 15.1], [8.647, 4.271, 18.188], [8.908, 6.868, 16.063], [0.862, 4.024, 23.771], [4.245, 5.509, 19.135], [2.585, 9.725, 18.139], [9.97, 3.72, 19.622], [3.346, 9.269, 22.008], [7.352, 7.447, 20.255], [10.488, 0.638, 16.598], [1.343, 9.578, 16.183], [8.598, 2.274, 22.009], [0.862, 0.522, 23.771], [7.484, 7.523, 22.299], [2.012, 3.988, 20.152], [3.67, 7.52, 23.823], [10.069, 9.272, 23.408], [3.185, 3.981, 18.315], [8.597, 9.275, 22.022], [3.343, 5.771, 22.007], [1.103, 9.417, 19.492], [0.825, 2.272, 21.815], [4.715, 2.707, 18.461], [2.028, 0.566, 20.262], [0.817, 5.775, 21.819], [3.349, 2.27, 22.014], [6.111, 4.027, 23.771], [6.32, 2.095, 19.548], [3.671, 0.519, 23.827], [6.577, 9.28, 19.575], [1.826, 2.381, 18.077], [1.793, 5.673, 18.03], [2.429, 0.708, 15.716], [7.485, 0.524, 22.304], [5.269, 7.874, 18.863], [8.596, 5.774, 22.018], [6.11, 7.517, 23.767], [8.559, 8.514, 14.917], [7.482, 4.024, 22.299], [6.103, 6.015, 19.573], [4.817, 2.271, 23.403], [9.626, 6.053, 18.694], [6.071, 2.277, 21.82], [0.106, 8.652, 14.826], [0.861, 7.523, 23.78], [6.072, 9.267, 21.814], [2.233, 4.02, 22.298], [2.234, 0.52, 22.3], [6.628, 7.787, 15.604], [7.024, 0.641, 14.137], [3.239, 5.406, 14.938], [8.847, 9.179, 11.065], [3.325, 7.447, 18.047], [4.761, 8.746, 14.876], [3.83, 4.789, 12.761], [4.438, 0.774, 11.429], [8.091, 9.525, 13.215], [5.33, 0.299, 15.627], [8.068, 10.259, 15.789], [0.568, 8.279, 17.683], [7.822, 2.27, 18.062], [2.947, 8.289, 15.975], [6.369, 5.69, 12.491], [0.386, 6.868, 13.232], [6.981, 5.267, 14.963], [4.034, 0.843, 17.238], [1.176, 2.548, 15.848], [4.771, 6.21, 16.295]]}, "structure_after_r2SCAN": {"cell_angstrom": [10.5, 10.5, 29.0], "elements": "Si O O O O O O Si O Si O O Si O Si Si O O O O O O O Si O Si Si Si O Si O O Si O Si O O O Si Si O O O O O O Si Si O O O O O O Si Si O O O O O Si Si O O O O Si O Si O Si Hf O O Hf O O Hf Hf Hf O O Hf O O Hf O O O O O O Hf Hf O O Hf O O O O O O O O Hf O O Hf O O Hf Hf O O Hf O O O O O O Hf O Hf O O O Hf O O O Hf Hf Hf Hf O O O O O Hf Hf O Lu Lu Dy Dy Dy O O O O O O O O O Lu O Lu Dy O", "tags": "11101010101011101001100101010110001111101001011000011100110100110100000121111222111222112121221211121112111222122122121122212111121221212121222211111111111111111111", "positions_angstrom": [[6.847, 2.747, 10.716], [0.618, 8.494, 11.789], [9.561, 0.456, 10.434], [4.388, 4.452, 6.052], [3.282, 8.956, 11.483], [7.135, 4.186, 5.985], [1.567, 5.368, 11.996], [8.097, 5.47, 6.361], [7.653, 2.291, 12.064], [2.338, 1.19, 5.797], [6.644, 1.452, 9.753], [5.652, 2.505, 7.43], [5.685, 7.456, 9.639], [7.135, 6.68, 9.745], [9.108, 2.846, 12.754], [0.326, 8.301, 8.422], [8.854, 7.004, 13.089], [5.387, 7.601, 8.03], [7.51, 8.94, 6.963], [8.769, 9.219, 18.06], [4.81, 7.018, 13.433], [2.685, 3.723, 7.765], [7.8, 0.941, 7.554], [0.337, 1.393, 10.664], [9.202, 10.196, 5.408], [2.518, 4.182, 12.46], [0.176, 9.542, 5.739], [5.088, 6.043, 12.181], [9.549, 5.746, 5.66], [4.036, 2.184, 10.824], [9.02, 4.476, 12.808], [5.148, 8.707, 5.768], [6.307, 1.23, 8.202], [0.181, 9.492, 7.354], [1.773, 9.244, 10.897], [5.321, 3.175, 11.03], [9.55, 8.156, 9.357], [4.76, 6.542, 10.661], [7.351, 5.21, 9.057], [5.132, 10.328, 6.024], [10.401, 2.436, 11.873], [1.743, 5.409, 5.824], [5.978, 4.854, 8.266], [2.783, 2.898, 11.526], [0.517, 6.892, 7.632], [3.622, 1.953, 9.298], [6.959, 6.232, 16.038], [0.481, 6.482, 6.058], [0.49, 7.967, 5.272], [2.345, 2.781, 5.339], [3.814, 0.568, 5.479], [5.721, 8.929, 10.382], [1.637, 8.7, 9.368], [8.994, 2.19, 14.193], [2.765, 4.144, 6.194], [6.256, 7.944, 6.7], [7.666, 3.987, 10.077], [5.576, 9.69, 12.907], [8.501, 5.274, 7.936], [2.224, 3.698, 13.955], [6.557, 0.323, 5.362], [7.849, 10.387, 6.292], [4.754, 9.678, 11.538], [1.564, 0.36, 11.049], [1.267, 0.123, 5.167], [0.951, 2.332, 9.463], [5.297, 0.058, 7.65], [2.272, 2.344, 8.51], [1.971, 1.234, 7.38], [5.749, 4.013, 6.876], [7.004, 6.656, 6.081], [7.966, 5.633, 13.246], [10.885, 2.234, 23.143], [8.243, 0.545, 19.987], [10.945, 0.415, 19.06], [1.471, 5.537, 19.512], [10.707, 4.219, 16.564], [4.487, 3.983, 23.57], [3.044, 7.481, 22.048], [5.635, 5.731, 23.136], [0.677, 6.412, 16.566], [2.563, 7.446, 19.824], [3.77, 3.794, 16.099], [10.883, 5.733, 23.152], [6.885, 5.732, 21.551], [6.927, 0.481, 23.518], [1.565, 2.058, 19.489], [7.865, 4.087, 19.729], [9.735, 7.484, 23.579], [7.644, 5.575, 17.423], [9.738, 0.49, 23.578], [6.119, 0.29, 18.696], [9.736, 3.982, 23.574], [5.634, 9.229, 23.142], [9.454, 0.447, 17.47], [1.634, 9.226, 21.567], [1.743, 6.238, 14.893], [9.366, 4.219, 17.988], [9.565, 6.795, 15.662], [1.678, 3.985, 23.516], [4.979, 5.473, 18.965], [3.291, 9.639, 17.925], [10.772, 3.661, 19.355], [4.162, 9.23, 21.754], [8.118, 7.41, 20.017], [11.143, 0.651, 16.458], [1.943, 9.547, 15.95], [9.414, 2.234, 21.754], [1.678, 0.483, 23.516], [8.3, 7.483, 22.045], [2.803, 3.944, 19.894], [4.486, 7.481, 23.569], [10.886, 9.233, 23.154], [3.962, 3.983, 18.045], [9.413, 9.235, 21.767], [4.159, 5.732, 21.753], [1.828, 9.366, 19.281], [1.641, 2.232, 21.561], [5.47, 2.703, 18.241], [2.834, 0.516, 20.014], [1.633, 5.736, 21.565], [4.165, 2.23, 21.76], [6.928, 3.988, 23.517], [7.051, 2.055, 19.334], [4.487, 0.479, 23.573], [7.312, 9.223, 19.334], [2.683, 2.288, 17.859], [2.5, 5.649, 17.766], [3.065, 0.63, 15.508], [8.301, 0.484, 22.05], [6.004, 7.822, 18.661], [9.412, 5.734, 21.764], [6.926, 7.478, 23.512], [9.02, 8.624, 14.853], [8.298, 3.985, 22.045], [6.84, 5.978, 19.367], [5.634, 2.232, 23.149], [10.324, 6.018, 18.517], [6.888, 2.238, 21.566], [0.568, 8.775, 14.668], [1.677, 7.484, 23.526], [6.888, 9.228, 21.56], [3.049, 3.981, 22.044], [3.05, 0.48, 22.046], [7.195, 7.804, 15.61], [7.392, 0.764, 14.155], [3.71, 5.522, 14.825], [8.953, 9.064, 11.127], [4.031, 7.404, 17.868], [5.311, 8.731, 14.789], [4.067, 4.841, 12.668], [4.485, 0.749, 11.339], [8.312, 9.597, 13.26], [5.869, 0.241, 15.608], [8.631, 10.379, 15.722], [1.169, 8.301, 17.511], [8.536, 2.267, 17.867], [3.477, 8.151, 15.78], [6.656, 5.588, 12.275], [0.596, 6.802, 13.145], [7.387, 5.323, 14.749], [4.595, 0.83, 17.188], [1.846, 2.506, 15.706], [5.33, 6.201, 16.239]]}, "notes_on_the_results": {"known_limit": "Where our DFT code holds a lanthanide's 4f shell in the core, it uses pslibrary's PAW files with an added f projector. That projector was set by agreement with VASP, so a repeat in VASP isn't wholly independent. "}, "run_times": ["melt and quench of 2 cells with the learned potential PET-MAD, 64 runs (164 atoms): 3,044 to 5,144 s each on 4 vCPUs (AMD EPYC).", "r²SCAN relaxation in our DFT code, 128 runs (164 atoms): 127 to 1,263 s each on 16 vCPUs (AMD EPYC, Intel Xeon).", "HSE06 single point in our DFT code, 4 runs (164 atoms): 567 to 900 s each on 16 vCPUs (AMD EPYC)."]}